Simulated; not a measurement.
{"formula": "Rh2ZnB2", "space_group": "I4/mmm", "property": "orbital make-up of the electronic states", "method": {"name": "r²SCAN, with Löwdin's projections of the states", "program": "our DFT code", "known_error": "In our tests on 61 crystals, our DFT code and VASP agreed within 0.05 eV on a centre and 1 point on a share nine times in ten, but another choice of orbitals often changes a share by 10 to 60% of itself, and typically moves a centre by 0.1 eV, or by 0.3 for an early metal's d and 0.7 for a metal's p."}, "notes": ["Our DFT code projects the states on free atoms' orbitals, made orthogonal by Löwdin's method, and our own script averages over energy, so counts and shares are approximate.", "A shell's centre is the mean energy of the middle 80% of its filled states, over all its element's atoms, and its marks are the means around their 10% and 90% points. Its count includes its share of the bonds, so a formally empty shell has one too.", "In our tests against measurement (in arXiv:1505.05245 and arXiv:2007.11150), r²SCAN put the d states of Zn and Cd 1.6 to 3.2 eV too high.", "Energies are from the Fermi level, and states are counted down to −12 eV, or −17 for Zn 3d and B 2p. A shell may have gaps between its marks, so its centre is a mean and needn't be a level. Weight in a distant band can pull a mark far out, and the centre too.", "Densities of states are of both spins, and are converged to about 5%, except beside narrow peaks and in dips. Those at the Fermi level are averaged over about 0.1 eV, so beside a steep edge they take in its tail.", "The rest of the states lies in shells that aren't named, such as most elements' outer s, or in no orbital, as between the atoms. Most metals' empty p shells aren't projected on, so their neighbours' counts and shares take in part of that weight."], "structure": {"cell": {"a": 2.931, "c": 12.64}, "sites": [["Rh", "4e", 0, 0, 0.3728], ["Zn", "2a", 0, 0, 0], ["B", "4d", 0, 0.5, 0.25]], "relaxed_in": "r²SCAN", "starting_structure": "a calculated one from the Open Quantum Materials Database"}, "values": {"filled_shells": {"Rh 4d": {"electrons_per_atom": 8.3, "centre_eV": -3.68, "lower_mark_eV": -6.7, "upper_mark_eV": -1.6}, "Zn 3d": {"electrons_per_atom": 10.0, "centre_eV": -7.49, "lower_mark_eV": -7.8, "upper_mark_eV": -6.6}, "B 2p": {"electrons_per_atom": 2.3, "centre_eV": -5.31, "lower_mark_eV": -10.2, "upper_mark_eV": -1.5}}, "states_at_the_fermi_level_per_eV_per_atom": 0.23, "mean_states_per_eV_per_atom_in_ranges_from_the_fermi_level": {"−1.5 to 0 eV": 0.27, "−0.3 to 0 eV": 0.15, "0 to 0.3 eV": 0.25, "0 to 1.5 eV": 0.31}, "shares_at_the_fermi_level_percent": {"Rh 4d": 72, "B 2p": 15, "the rest": 13}, "states_at_the_fermi_level_per_eV_per_atom_of_its_element": {"Rh 4d": 0.42, "Zn 3d": 0.004, "B 2p": 0.087}}, "ground_state": {"method": "r²SCAN", "program": "our DFT code", "energy_above_hull_meV_per_atom": 36, "magnetic_order": "none"}, "notes_on_the_results": {"notes": ["Within 1.5 eV of the Fermi level the density of states, per eV and atom and averaged over about 0.1 eV, is highest (0.58) at the lower end of that range. Within 1.5 eV of the Fermi level it is lowest (0.11) at −0.50 eV."]}, "run_times": {"this_property": ["Our DFT code, r²SCAN single point with density of states (5 atoms, 12×12×12 k-mesh, 23×23×23 k-mesh for the density of states): 12 s on 16 vCPUs (AMD EPYC)."]}}